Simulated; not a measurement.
{"formula": "NbRuB", "space_group": "Pmma", "property": "electric field gradients and quadrupole couplings", "method": {"name": "r²SCAN", "program": "dft", "known_error": "In our tests on 74 crystals, 83 quadrupole couplings of various elements lay typically 10% from the measured ones, and within 25% four times in five, though small ones can be far off."}, "notes": ["The gradients are for atoms at rest. Vzz is the tensor's principal value of largest size. A coupling is the size of eQVzz/h, for the isotope's tabulated quadrupole moment Q (Stone, IAEA, INDC(NDS)-0833, 2021). A site's number counts its element's sites in the structure's order."], "caution": "Some of these results are doubtful; see the notes after them.", "structure": {"cell": {"a": 10.908, "b": 3.149, "c": 6.369}, "sites": [["Nb", "2e", 0.25, 0, 0.1434], ["Nb", "4i", 0.0439, 0, 0.7771], ["Ru", "2f", 0.25, 0.5, 0.7966], ["Ru", "4j", 0.1254, 0.5, 0.4273], ["B", "2e", 0.25, 0, 0.5491], ["B", "4j", 0.0826, 0.5, 0.0493]], "relaxed_in": "r²SCAN", "starting_structure": "a calculated one from the Materials Project"}, "values": {"sites": {"Nb1": {"Vzz_1e21_V_per_m2": 3.09, "asymmetry": 0.32, "isotope": "93Nb", "quadrupole_coupling_size_MHz": 23.9, "highest_NQR_line_MHz": 3.95}, "Nb2": {"Vzz_1e21_V_per_m2": -3.3, "asymmetry": 0.85, "isotope": "93Nb", "quadrupole_coupling_size_MHz": 25.5, "highest_NQR_line_MHz": 3.99}, "Ru1": {"Vzz_1e21_V_per_m2": 6.39, "asymmetry": 0.26, "isotope": "101Ru", "quadrupole_coupling_size_MHz": 71.1, "highest_NQR_line_MHz": 21.1}, "Ru2": {"Vzz_1e21_V_per_m2": 7.44, "asymmetry": 0.96, "isotope": "101Ru", "quadrupole_coupling_size_MHz": 82.8, "highest_NQR_line_MHz": 22.0}, "B1": {"Vzz_1e21_V_per_m2": -0.21, "asymmetry": 0.55, "Vzz_axis": "along b", "isotope": "11B", "quadrupole_coupling_size_MHz": 0.208, "highest_NQR_line_MHz": 0.109}, "B2": {"Vzz_1e21_V_per_m2": 0.44, "asymmetry": 0.54, "Vzz_axis": "towards a neighbouring B", "isotope": "11B", "quadrupole_coupling_size_MHz": 0.431, "highest_NQR_line_MHz": 0.225}}}, "ground_state": {"method": "r²SCAN", "program": "dft", "energy_above_hull_meV_per_atom": 9, "magnetic_order": "none"}, "notes_on_the_results": {"notes": ["By Löwdin's projections, B1's p orbital along the axis of Vzz holds 0.87 electrons, and the two across it 0.89 each on average; B2's p orbital along the axis of Vzz holds 0.83 electrons, and the two across it 0.92 each on average. These counts move charge from anions to cations, so they compare only between sites with like neighbours, and to about 0.03 electron. In our tests an imbalance of under 0.2 electron followed the gradient poorly.", "At Nb1, Nb2, Ru1 and Ru2, a coarser mesh of k-points may change the gradient by up to a quarter, or by 0.04 × 10²¹ V/m² where it is small.", "Where the asymmetry is near 1, Vzz's sign and axis say little.", "The remaining notes are on the crystal's structure and ground state.", "Learned potentials relaxed some other structures of this formula and put them higher, and DFT didn't calculate them, so one may still be lower."]}, "run_times": {"this_property": ["r²SCAN single point with electric field gradients, 2 runs (18 atoms): 10 s (384 k-points) and 15 s (784 k-points) on 16 vCPUs (AMD EPYC).", "r²SCAN single point (18 atoms, 384 k-points): 13 s on 16 vCPUs (AMD EPYC).", "Together these used 10 vCPU-minutes."]}}